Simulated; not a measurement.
{"material": "amorphous Si₄₉Al₃₂P₁₉ oxide", "nominal_atomic_percent": {"Al": 10.9, "O": 65.93, "P": 6.47, "Si": 16.7}, "how_its_cells_were_made": "The learned potential PET-MAD-S 1.6 cooled 6 melts of about 102 atoms (starting temperature 4000 to 4400 K) at 89 to 98 K/ps, with its pressure corrected to DFT's, to 45% of their starting temperature, and then to 300 K in a few ps. VASP, in r²SCAN+rVV10 without spin, then relaxed each glass's atoms and volume at 0 K. Springs kept the hot anions from pairing. So fast a quench leaves more disorder than a real glass has, and the composition may really crystallise or unmix.", "cell": "Number 3 of 6. One cell's values scatter about the glass's.", "atoms_in_the_cell": {"Al": 11, "O": 68, "P": 7, "Si": 17}, "structure": {"method": "A learned potential's quench, last relaxed in r²SCAN+rVV10 by our DFT code.", "cubic_cell_side_angstrom": 11.206, "positions_angstrom": {"Al": [[7.44, 6.22, 7.78], [6.8, 5.23, 1.18], [1.38, 2.14, 9.12], [4.81, 10.79, 7.72], [7.91, 7.61, 2.21], [1.6, 10.5, 10.91], [0.39, 5.31, 10.24], [8.35, 1.24, 10.33], [6.72, 6.48, 4.78], [9.09, 4.89, 3.49], [1.56, 10.3, 2.94]], "O": [[8.64, 1.19, 4.52], [8.23, 6.48, 0.68], [1.96, 4.84, 2.57], [8.17, 7.03, 9.13], [9.61, 8.13, 2.34], [1.42, 4.01, 9.41], [5.91, 4.98, 4.88], [3.92, 4.67, 9.29], [2.85, 2.63, 8.22], [1.79, 2.84, 4.27], [3.16, 7.12, 1.83], [10.43, 6.95, 6.96], [4.14, 3.79, 3.45], [7.51, 2.37, 6.57], [0.24, 2.59, 1.17], [6.15, 4.68, 10.86], [2.47, 5.07, 7.28], [10.1, 2.53, 6.24], [4.56, 0.53, 9.2], [1.3, 0.25, 4.09], [0.58, 8.87, 3.19], [10.21, 5.7, 4.56], [9.47, 4.23, 1.96], [5.5, 9.28, 8.45], [5.59, 0.45, 6.51], [3.61, 1.09, 4.98], [8.49, 2.25, 8.96], [10.31, 4.28, 10.71], [10.27, 9.12, 8.57], [5.91, 2.57, 8.63], [5.91, 2.22, 4.39], [7.51, 4.56, 8.0], [2.25, 9.87, 9.35], [7.85, 6.28, 3.37], [6.5, 4.08, 2.43], [9.86, 10.33, 3.65], [5.75, 6.85, 7.78], [1.4, 0.04, 1.42], [4.99, 7.38, 10.1], [9.93, 8.24, 4.85], [3.75, 4.82, 0.68], [1.28, 1.33, 6.36], [10.13, 11.13, 6.28], [8.81, 10.75, 9.85], [7.04, 8.56, 11.05], [3.1, 9.45, 2.79], [3.27, 10.05, 7.12], [2.15, 8.99, 0.51], [9.54, 8.52, 10.82], [11.11, 10.36, 10.61], [7.84, 9.96, 5.24], [6.58, 1.07, 10.56], [3.45, 7.85, 8.29], [4.59, 8.99, 0.91], [1.27, 8.5, 7.47], [5.93, 6.81, 1.44], [0.2, 6.77, 9.31], [7.16, 9.06, 2.76], [1.79, 1.23, 10.62], [8.38, 3.77, 4.56], [2.69, 2.33, 1.84], [4.55, 2.54, 10.7], [6.03, 8.07, 4.85], [5.6, 10.74, 4.11], [1.38, 5.96, 0.27], [8.07, 6.61, 6.09], [9.06, 2.05, 0.44], [11.2, 1.36, 8.45]], "P": [[9.92, 9.74, 9.95], [5.44, 1.65, 9.77], [5.01, 7.85, 8.62], [3.21, 8.62, 1.53], [10.29, 8.85, 3.47], [2.72, 4.17, 8.39], [2.53, 9.14, 8.07]], "Si": [[2.65, 3.46, 3.07], [6.61, 9.46, 4.23], [5.65, 7.91, 0.32], [2.03, 1.38, 4.94], [8.66, 2.52, 5.45], [5.22, 0.87, 4.99], [11.13, 7.75, 8.13], [2.51, 5.67, 1.31], [9.67, 6.78, 5.57], [4.64, 4.21, 10.7], [10.93, 1.27, 6.84], [7.43, 2.99, 8.04], [10.0, 3.31, 0.76], [8.26, 7.52, 10.62], [9.1, 10.94, 5.01], [5.71, 3.76, 3.82], [1.5, 1.65, 1.03]]}}, "density": {"method": "The volume that VASP's r²SCAN+rVV10 gave after the learned potential's quench.", "known_error": "It was 4% from the measured density (root mean square) in 45 oxide glasses and dense films.", "g_per_cm3": 2.45}, "thermal_conductivity": {"method": "Calculated by the harmonic theory of Allen and Feldman, in r²SCAN+rVV10 without spin, by our plane-wave PAW DFT code. That relaxed the cell's atoms again at its volume, to 0.003 eV/Å, and found its force constants by perturbation theory, at 500 eV and Γ. They were interpolated to 4×4×4 wavevectors, with the long-ranged forces of the Born charges. A mode's diffusivity sums its couplings to the others by the heat flux, and we gave that sum's delta function a Gaussian's standard deviation of 1.5 meV, which is four spacings of the lower half of the modes. The modes have Bose–Einstein statistics, and the structure is frozen at every temperature. Anharmonicity, the long free paths of sound waves, any electrons' heat and a film's interfaces are left out.", "known_error": "It usually reads low, and it failed its check on films. For about 55 bulk oxide glasses at room temperature, it gave a median 0.8 of the measured value, and 0.65 to 1.1 for eight in ten. About a quarter of those were measured as diffusivities, which we multiplied by our own heat capacities. For 19 oxide and nitride films the median was 0.8 too, but that range was 0.5 to 1.6, and it predicted the changes between one laboratory's films no better than assuming none. In–Zn and In–Ga–Zn oxides read 0.45 to 0.75, and no oxide of Hf or Zr could be checked. Other temperatures are nearly unchecked, and the cold values can be much lower still, as Si₃N₄'s was at 100 K.", "at_300_k_w_per_m_k": 0.872, "along_x_y_and_z_at_300_k_w_per_m_k": [0.83, 1.04, 0.742], "by_temperature_w_per_m_k": {"100 K": 0.434, "150 K": 0.601, "200 K": 0.719, "250 K": 0.806, "300 K": 0.872, "400 K": 0.963, "500 K": 1.02, "600 K": 1.06}}, "dielectric_response": {"method": "Perturbation theory in r²SCAN+rVV10 by our DFT code, on a shifted 2×2×2 mesh, with the ions' part from the harmonic modes at Γ. One soft mode can dominate that part in a cell.", "known_error": "These weren't themselves checked against measurements. In 356 oxide cells both constants were a median 2% above those of a method in VASP, whose static constant erred by about 25% against measured oxides. That one was 1.6 to 1.8 times too high for five of nine films with much La or Zr, and only 0.4 to 0.6 of the four highest measured constants, those of Nb₂O₅, SrTa₂O₆, LaLuO₃ and a bismuth borate.", "electronic_dielectric_constant": 2.29, "static_dielectric_constant": 4.78, "mean_born_charges_e": {"Al": 2.74, "O": -1.6, "P": 3.42, "Si": 3.2}}, "run_times": ["r²SCAN+rVV10 relaxation, perturbation theory with a field and Allen–Feldman sums in our DFT code (103 atoms): 401 s on 16 vCPUs (AMD EPYC)."]}